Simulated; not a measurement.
{"formula": "Cr2ZrO8", "space_group": "Pmn2_1", "property": "refractive index and optical absorption", "method": {"name": "r²SCAN by independent particles, moved to HSE06's gap, without excitons, local fields, phonons or spin–orbit coupling", "program": "dft", "known_error": "In our tests on 54 crystals with direct gaps over 1.2 eV, it missed the refractive index measured below the gap by 3% on average, while Abbe numbers were about a quarter too high, and absorption near the edge was often only half the measured."}, "notes": ["The chromate ion also absorbs light below this gap, by an excitation within the ion, so the gap is no edge of absorption. The onsets and the Abbe number are then too high, and the index too low.", "The onsets share the error of HSE06's gap. We have no test on chromates, and in our tests on 35 oxides of other early transition metals with wide gaps, HSE06 lay 1.0 eV above the measured edge of absorption on average.", "Coordinates of k are in the reciprocal axes of the conventional cell.", "The remaining notes are on the crystal's structure and ground state.", "In a chromate or an alkali metal's vanadate, the gap in r²SCAN can be too wide, as four were by 15 to 23% in our tests."], "values": {"refractive_index_at_long_wavelengths": 2.03, "electronic_permittivity": 4.11, "refractive_index_at_589_nm": 2.13, "refractive_index_at_589_nm_by_polarisation": {"along a": 2.14, "along b": 2.13, "along c": 2.13}, "birefringence_at_long_wavelengths": 0.008, "birefringence_at_589_nm": 0.006, "abbe_number": 13, "onset_of_direct_absorption_at_1_per_μm_eV": 3.73, "onset_above_band_gap_eV": 0.13, "onset_of_direct_absorption_at_10_per_μm_eV": 3.86, "direct_absorption_at_589_nm_per_μm": 0, "efficiency_of_an_ideal_solar_cell_0.5_μm_thick_by_direct_absorption_percent": 0.5}, "structure": {"cell": {"a": 5.68, "b": 7.622, "c": 8.814}, "sites": [["Cr", "2a", 0, 0.0369, 0], ["Cr", "2a", 0, 0.5852, 0.3233], ["Zr", "2a", 0, 0.2459, 0.6178], ["O", "2a", 0, 0.1021, 0.8203], ["O", "2a", 0, 0.1996, 0.1077], ["O", "2a", 0, 0.4018, 0.4266], ["O", "2a", 0, 0.7477, 0.4317], ["O", "4b", 0.2377, 0.9144, 0.0341], ["O", "4b", 0.2401, 0.5943, 0.2154]], "relaxed_in": "r²SCAN", "starting_structure": "a guess, made by putting other elements into another crystal's structure, and relaxing or resizing it with learned potentials"}, "ground_state": {"method": "r²SCAN", "program": "dft", "energy_above_hull_meV_per_atom": 0, "magnetic_order": "none"}, "notes_on_the_results": {"notes": ["Every transition is moved up by 1.01 eV, which makes the least direct gap 3.70 eV, as in HSE06. The band gap in HSE06 is 3.60 eV, and without phonons nothing is absorbed between the two.", "The transition across r²SCAN's least direct gap, at a point near k = (0, 0.5, 0.17), is forbidden or nearly so: its Kane energy 2|p|²/m is under 0.01 eV. The first transition at that point whose mean Kane energy is 1 eV or more lies 2.42 eV higher.", "The polarisations' onsets lie close together: their spread, from where one reaches 1 per μm to where all do, is 0.05 eV.", "Up to 11 eV, the mean ε₂, smoothed, has 5 peaks, of which the lowest in energy and the most prominent are 7.4 at 4.4 eV, 4.4 at 5.7 eV, 5.2 at 7.9 eV and 3.5 at 9.0 eV."]}, "run_times": {"this_property": ["HSE06 single point with band energies (22 atoms, 36 k-points, bands at 12 k-points): 80 s on 16 vCPUs (AMD EPYC).", "r²SCAN single point with independent-particle optics, 2 runs (22 atoms, 48 k-points): 61 s (1 k-point for the optics, 68 empty bands) and 11 min (107 empty bands) on 4 vCPUs (AMD EPYC).", "Together these used 68 vCPU-minutes."]}}